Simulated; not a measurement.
{"formula": "C12H24Ca2CoN6O24", "space_group": "P-1", "property": "electric field gradients and quadrupole couplings", "method": {"name": "r²SCAN+U+rVV10 (U = 2.3 eV on Co)", "program": "dft", "known_error": "In our tests on 74 crystals, none a known magnet or with a U, 83 quadrupole couplings lay typically 10% from the measured ones, but small ones can be far off, and in four salts with nearly degenerate d orbitals Fe's Mössbauer splittings were mostly 1.6 to 3 times too large."}, "notes": ["The gradients are for atoms at rest. Vzz is the tensor's principal value of largest size. A coupling is the size of eQVzz/h, for the isotope's tabulated quadrupole moment Q (Stone, IAEA, INDC(NDS)-0833, 2021). A site's number counts its element's sites in the structure's order.", "The gradients are those of the magnetic state, whose order, uneven filling of the orbitals or slight distortion can give a site a gradient or an asymmetry that the structure's symmetry forbids. Where it makes a site's atoms differ, the largest is given. An NQR line leaves out the hyperfine field of that order, which would split it.", "Our tests had no ²H, and no ¹⁴N in a molecule. Where water or a CH₃, NH₃ or NH₄ group turns, a measured coupling is an average, and can be far smaller.", "The remaining notes are on the crystal's structure and ground state.", "In our tests on oxides, the gap in r²SCAN with a U missed measured ones by 0.5 eV on average, and was about as often too wide as too narrow.", "r²SCAN+U+rVV10 can choose the wrong magnetic order, or give one to a crystal that really has none."], "caution": "Some of these results are doubtful; see the notes after them.", "structure": {"cell": {"a": 6.494, "b": 7.736, "c": 13.514, "alpha": 79.8, "beta": 84.63, "gamma": 76.86}, "sites": [["Ca", "2i", 0.1427, 0.3394, 0.4061], ["Co", "1a", 0, 0, 0], ["C", "2i", 0.0298, 0.9412, 0.2139], ["C", "2i", 0.1574, 0.1329, 0.802], ["C", "2i", 0.2208, 0.2438, 0.6156], ["C", "2i", 0.2684, 0.2221, 0.7244], ["C", "2i", 0.364, 0.1908, 0.916], ["C", "2i", 0.47, 0.2847, 0.8378], ["O", "2i", -0.0023, 0.4723, 0.1108], ["O", "2i", 0.0581, 0.6633, 0.7365], ["O", "2i", 0.0862, 0.9196, 0.3025], ["O", "2i", 0.1048, 0.3902, 0.5788], ["O", "2i", 0.1172, 0.0167, 0.1365], ["O", "2i", 0.1501, 0.8069, 0.5153], ["O", "2i", 0.1743, 0.502, 0.2337], ["O", "2i", 0.2032, 0.7481, 1.0036], ["O", "2i", 0.3082, 0.1231, 0.5644], ["O", "2i", 0.3627, 0.1037, 0.3308], ["O", "2i", 0.3951, 0.7188, 0.8255], ["O", "2i", 0.4555, 0.4395, 0.4052], ["N", "2i", 0.0386, 0.438, 0.2004], ["N", "2i", 0.2077, 0.1185, 0.8974], ["N", "2i", 0.4211, 0.3009, 0.7427], ["H", "2i", 0.1416, 0.6441, 0.0293], ["H", "2i", 0.1408, 0.8361, 0.4425], ["H", "2i", 0.1892, 0.9087, 0.536], ["H", "2i", 0.2743, 0.0268, 0.3113], ["H", "2i", 0.2766, 0.7308, 0.9373], ["H", "2i", 0.2853, 0.7006, 0.7864], ["H", "2i", 0.4008, 0.1787, 0.9939], ["H", "2i", 0.4187, 0.6166, 0.5581], ["H", "2i", 0.408, 0.65, 0.1478], ["H", "2i", 0.4902, 0.7772, 0.778], ["H", "2i", 0.4757, 0.0246, 0.3712], ["H", "2i", 0.4958, 0.5328, 0.3515]], "relaxed_in": "r²SCAN+U+rVV10 (U = 2.3 eV on Co)", "starting_structure": "a measured one from the Crystallography Open Database"}, "values": {"sites": {"Ca": {"Vzz_1e21_V_per_m2": 1.71, "asymmetry": 0.65, "isotope": "43Ca", "quadrupole_coupling_size_MHz": 1.68, "highest_NQR_line_MHz": 0.345}, "Co": {"Vzz_1e21_V_per_m2": -16.9, "asymmetry": 0.18, "Vzz_axis": "towards a neighbouring N", "isotope": "59Co", "quadrupole_coupling_size_MHz": 172, "highest_NQR_line_MHz": 36.7}, "C1": {"Vzz_1e21_V_per_m2": 3.31, "asymmetry": 0.12}, "C2": {"Vzz_1e21_V_per_m2": 2.2, "asymmetry": 0.83}, "C3": {"Vzz_1e21_V_per_m2": 3.89, "asymmetry": 0.23}, "C4": {"Vzz_1e21_V_per_m2": 2.71, "asymmetry": 0.54}, "C5": {"Vzz_1e21_V_per_m2": 3.08, "asymmetry": 0.8}, "C6": {"Vzz_1e21_V_per_m2": 3.96, "asymmetry": 0.75}, "O1": {"Vzz_1e21_V_per_m2": 20.5, "asymmetry": 0.95, "isotope": "17O", "quadrupole_coupling_size_MHz": 12.7, "highest_NQR_line_MHz": 3.39}, "O2": {"Vzz_1e21_V_per_m2": 22.0, "asymmetry": 0.6, "isotope": "17O", "quadrupole_coupling_size_MHz": 13.6, "highest_NQR_line_MHz": 3.84}, "O3": {"Vzz_1e21_V_per_m2": -11.9, "asymmetry": 0.71, "isotope": "17O", "quadrupole_coupling_size_MHz": 7.35, "highest_NQR_line_MHz": 2.04}, "O4": {"Vzz_1e21_V_per_m2": -11.8, "asymmetry": 0.66, "isotope": "17O", "quadrupole_coupling_size_MHz": 7.28, "highest_NQR_line_MHz": 2.04}, "O5": {"Vzz_1e21_V_per_m2": -11.3, "asymmetry": 0.68, "isotope": "17O", "quadrupole_coupling_size_MHz": 6.98, "highest_NQR_line_MHz": 1.95}, "O6": {"Vzz_1e21_V_per_m2": -14.1, "asymmetry": 0.83, "isotope": "17O", "quadrupole_coupling_size_MHz": 8.76, "highest_NQR_line_MHz": 2.38}, "O7": {"Vzz_1e21_V_per_m2": 21.4, "asymmetry": 0.76, "isotope": "17O", "quadrupole_coupling_size_MHz": 13.3, "highest_NQR_line_MHz": 3.65}, "O8": {"Vzz_1e21_V_per_m2": -12.8, "asymmetry": 0.79, "isotope": "17O", "quadrupole_coupling_size_MHz": 7.9, "highest_NQR_line_MHz": 2.16}, "O9": {"Vzz_1e21_V_per_m2": -11.5, "asymmetry": 0.62, "isotope": "17O", "quadrupole_coupling_size_MHz": 7.14, "highest_NQR_line_MHz": 2.01}, "O10": {"Vzz_1e21_V_per_m2": -11.6, "asymmetry": 0.94, "isotope": "17O", "quadrupole_coupling_size_MHz": 7.16, "highest_NQR_line_MHz": 1.91}, "O11": {"Vzz_1e21_V_per_m2": -14.3, "asymmetry": 0.75, "isotope": "17O", "quadrupole_coupling_size_MHz": 8.88, "highest_NQR_line_MHz": 2.45}, "O12": {"Vzz_1e21_V_per_m2": -14.0, "asymmetry": 0.8, "isotope": "17O", "quadrupole_coupling_size_MHz": 8.65, "highest_NQR_line_MHz": 2.37}, "N1": {"Vzz_1e21_V_per_m2": 0.44, "asymmetry": 0.68, "isotope": "14N", "quadrupole_coupling_size_MHz": 0.217, "highest_NQR_line_MHz": 0.2}, "N2": {"Vzz_1e21_V_per_m2": -8.24, "asymmetry": 0.42, "isotope": "14N", "quadrupole_coupling_size_MHz": 4.07, "highest_NQR_line_MHz": 3.48}, "N3": {"Vzz_1e21_V_per_m2": -9.42, "asymmetry": 0.35, "isotope": "14N", "quadrupole_coupling_size_MHz": 4.66, "highest_NQR_line_MHz": 3.9}, "H1": {"Vzz_1e21_V_per_m2": 3.74, "asymmetry": 0.11, "isotope": "2H", "quadrupole_coupling_size_MHz": 0.259, "highest_NQR_line_MHz": 0.201}, "H2": {"Vzz_1e21_V_per_m2": 3.73, "asymmetry": 0.12, "isotope": "2H", "quadrupole_coupling_size_MHz": 0.258, "highest_NQR_line_MHz": 0.201}, "H3": {"Vzz_1e21_V_per_m2": 3.91, "asymmetry": 0.11, "isotope": "2H", "quadrupole_coupling_size_MHz": 0.27, "highest_NQR_line_MHz": 0.21}, "H4": {"Vzz_1e21_V_per_m2": 2.8, "asymmetry": 0.13, "isotope": "2H", "quadrupole_coupling_size_MHz": 0.193, "highest_NQR_line_MHz": 0.151}, "H5": {"Vzz_1e21_V_per_m2": 2.96, "asymmetry": 0.13, "isotope": "2H", "quadrupole_coupling_size_MHz": 0.205, "highest_NQR_line_MHz": 0.16}, "H6": {"Vzz_1e21_V_per_m2": 3.62, "asymmetry": 0.14, "isotope": "2H", "quadrupole_coupling_size_MHz": 0.25, "highest_NQR_line_MHz": 0.196}, "H7": {"Vzz_1e21_V_per_m2": 2.78, "asymmetry": 0.06, "isotope": "2H", "quadrupole_coupling_size_MHz": 0.192, "highest_NQR_line_MHz": 0.147}, "H8": {"Vzz_1e21_V_per_m2": 3.96, "asymmetry": 0.12, "isotope": "2H", "quadrupole_coupling_size_MHz": 0.273, "highest_NQR_line_MHz": 0.214}, "H9": {"Vzz_1e21_V_per_m2": 2.73, "asymmetry": 0.05, "isotope": "2H", "quadrupole_coupling_size_MHz": 0.188, "highest_NQR_line_MHz": 0.144}, "H10": {"Vzz_1e21_V_per_m2": 3.74, "asymmetry": 0.12, "isotope": "2H", "quadrupole_coupling_size_MHz": 0.258, "highest_NQR_line_MHz": 0.202}, "H11": {"Vzz_1e21_V_per_m2": 3.35, "asymmetry": 0.1, "isotope": "2H", "quadrupole_coupling_size_MHz": 0.232, "highest_NQR_line_MHz": 0.18}, "H12": {"Vzz_1e21_V_per_m2": 3.04, "asymmetry": 0.16, "isotope": "2H", "quadrupole_coupling_size_MHz": 0.21, "highest_NQR_line_MHz": 0.166}}}, "ground_state": {"method": "r²SCAN+U+rVV10", "program": "dft", "energy_above_hull_meV_per_atom": 239, "magnetic_order": "ferromagnetic", "kind_of_order_is_decided_in_this_method": false}, "notes_on_the_results": {"notes": ["By Löwdin's projections, Co's d orbitals hold 7.22 electrons, and dxy + dx²−y² − (dxz + dyz)/2 − dz² is −0.51, with z along the axis of Vzz. These counts move charge from anions to cations, so they compare only between sites with like neighbours, and to about 0.03 electron. A positive imbalance makes Vzz more positive, but uneven p orbitals, which aren't counted, often outweigh it.", "Where the asymmetry is near 1, Vzz's sign and axis say little.", "The remaining notes are on the crystal's structure and ground state.", "Its volume ends 7% smaller than in the measured structure from which it began. The calculation leaves out thermal and zero-point expansion.", "The magnetic order is undecided, since the lowest states are too close to rank with confidence.", "The electrons with a U may settle in several states, and this is the lowest that a search found in this cell."]}, "run_times": {"this_property": ["r²SCAN+U+rVV10 single point with electric field gradients (69 atoms, 80 k-points, spin-polarised): 3.0 min on 16 vCPUs (AMD EPYC).", "r²SCAN+U+rVV10 single point (69 atoms, 80 k-points, spin-polarised): 5.0 min on 16 vCPUs (AMD EPYC).", "Together these used 2.1 vCPU-hours."]}}